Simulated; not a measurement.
{"formula": "Y4In5", "space_group": "P6_3/mcm", "property": "relaxed structure and formation energy", "method": {"name": "r²SCAN", "program": "dft", "known_error": "On alloys and other crystals with few anions or none in our tests, it missed measured formation enthalpies by 0.05 eV per atom and volumes by 1.5% on average. Its competing phases and elements may have used any of our builds. Put on one zero, their energies agreed within 0.13 meV per atom in nine of ten, but about one magnetic run in fifty ended in another state."}, "notes": ["A learned potential took the relaxation's first steps, and DFT finished it. No distortion of lower symmetry was looked for, except any that an order of spins or orbitals brings, so the crystal may be unstable against one.", "The hull is built from a list of measured and predicted phases of these elements, in the same method. Most of those were relaxed by a learned potential and then loosely by DFT, which in a few left the potential's cell as it was.", "In our tests the cohesive energies of 22 transition metals missed by 0.4 eV per atom on average, and a compound carries its elements' errors in proportion.", "The states at the Fermi level are averaged over about 0.1 eV.", "A label such as Y1 counts that element's sites, in the structure's order.", "The formation energy is relative to hcp Y (ferromagnetic in r²SCAN, unlike the real metal; the moments lower that metal by about 40 meV per Y atom) and tetragonal In.", "Our list of phases has no other structure of this formula, so none was compared."], "structure": {"cell": {"a": 9.248, "c": 6.464}, "sites": [["Y", "2b", 0, 0, 0], ["Y", "6g", 0.3691, 0, 0.25], ["In", "4d", "1/3", "2/3", 0], ["In", "6g", 0.7004, 0, 0.25]], "relaxed_in": "r²SCAN", "before_relaxation": {"source": "a calculated one from the Alexandria database", "space_group": "P6_3/mcm", "cell": {"a": 9.279, "c": 6.478}, "sites": [["Y", "2b", 0, 0, 0], ["Y", "6g", 0.368, 0, 0.25], ["In", "4d", "1/3", "2/3", 0], ["In", "6g", 0.6996, 0, 0.25]]}}, "values": {"formation_energy_eV_per_atom": -0.534, "energy_above_hull_meV_per_atom": 87, "cohesive_energy_eV_per_atom": 3.7, "band_gap_eV": 0.0, "states_at_fermi_level_per_eV_per_atom": 0.66, "unenhanced_sommerfeld_coefficient_mJ_per_K2_per_mol_of_atoms": 1.56, "density_g_per_cm3": 6.45, "volume_Å3_per_atom": 26.6, "magnetic_order": "none", "dimensions_of_bonding": 3, "is_polar": false, "nearest_neighbours_Å": {"Y–In": 3.06, "In–In": 3.23}, "neighbours": {"Y1": "6 In at 3.21 Å and 8 Y (2 at 3.23 and 6 at 3.78 Å)", "Y2": "9 In at 3.06 to 3.35 Å and 2 Y at 3.78 Å", "In1": "8 In (2 at 3.23 and 6 at 3.63 Å) and 6 Y at 3.35 Å", "In2": "7 Y at 3.06 to 3.30 Å and 4 In at 3.63 Å"}, "lowest_mixture_of_other_formulas": [{"formula": "YIn", "space_group": "Cmcm", "share_of_atoms": 0.556, "formation_energy_eV_per_atom": -0.621, "structure_is_by_analogy": true}, {"formula": "Y3In5", "space_group": "Pnma", "share_of_atoms": 0.444, "formation_energy_eV_per_atom": -0.621, "structure_is_from": "the Materials Project"}], "energy_above_that_mixture_meV_per_atom": 87}, "notes_on_the_results": {"notes": ["The YIn in the mixture lies 17 meV per atom below a measured form, which is in space group Pm-3m (COD 1539397).", "No lower state came from starting with parallel or opposed spins."]}, "run_times": {"relaxation_and_ground_state": ["The learned potential PET-MAD, first guess at the structure, which DFT may not use (18 atoms): 8 s on 4 vCPUs (AMD EPYC).", "r²SCAN single point, 3 runs (18 atoms): from 13 s (96 k-points, light settings) to 27 s (36 k-points, spin-polarised) on 4 vCPUs (AMD EPYC), summing to 66 s.", "r²SCAN single point, 8 runs (spin-polarised, light settings): from 9 s (18 atoms, 96 k-points) to 50 s (36 atoms, 48 k-points) on 16 vCPUs, summing to 3.1 min.", "r²SCAN relaxation (18 atoms, 96 k-points, 4 steps): 18 s on 16 vCPUs (Intel Xeon).", "r²SCAN single point with band energies (18 atoms, 150 k-points, bands at 68 k-points): 23 s on 16 vCPUs (Intel Xeon).", "Together these used 65 vCPU-minutes."]}}